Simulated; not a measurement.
{"formula": "Y2CuO4", "space_group": "Cmce", "property": "surface energy and band edges", "of": {"face": "(1 1 1)", "termination": "half a plane of O, with 2 Y at 0.56 Å beneath it as cut"}, "method": {"name": "r²SCAN on a slab", "program": "dft", "known_error": "Magnets with a gap are untested, and on ten faces of other crystals ionisation energies were on average 0.8 eV too low in r²SCAN and 0.4 eV off in HSE06, and up to 1.7 and 1.1 too low."}, "notes": ["The slab was started in the crystal's magnetic order, and no other was tried at the face.", "The band edges are the crystal's own, and leave out the face's states in the gap.", "The moments are sizes, for each element's outermost atoms, however deep those lie. Each is within a sphere whose radius is about 0.4 of its atom's shortest bond, so a change in that bond at the face changes the value by that alone.", "The cut leaves half of one plane on each side, and a face that ends in a whole plane can have very different values.", "The cut breaks 25.1 Y–O (2.21 to 2.90 Å) and 4.2 Cu–O (1.95 Å) bonds per nm², for the two new faces together.", "The slab's atoms weren't shaken in DFT, so any distortion that orders the orbitals at the face may have been missed. In our tests with a U on six faces whose ions have a choice of orbitals, shaking lowered two surface energies, by 12 and 23%.", "The slab is bare and stoichiometric. A learned potential (PET-OMat) chose its cut and starting positions, from which r²SCAN relaxed it, with its middle held. A reconstruction may have been missed.", "The remaining notes are on the crystal's structure and ground state.", "r²SCAN can choose the wrong magnetic order, or give one to a crystal that really has none."], "caution": "Some of these results are doubtful; see the notes after them.", "structure": {"cell": {"a": 11.765, "b": 5.454, "c": 5.451}, "sites": [["Y", "8d", 0.3467, 0, 0], ["Cu", "4a", 0, 0, 0], ["O", "8e", 0.25, 0.2416, 0.25], ["O", "8f", 0, 0.2058, 0.7064]], "relaxed_in": "r²SCAN", "starting_structure": "a calculated one from the Materials Project", "slab": {"atoms": 140, "thickness_A": 18.3, "surface_cell": {"a": 7.71, "b": 12.97, "gamma": 72.7}}}, "values": {"surface_energy_J_per_m2": 1.27, "ionisation_energy_eV": 4.87, "electron_affinity_eV": 4.14, "gap_at_face_eV": 0.31, "filled_surface_states_above_valence_top_eV": 0.42, "tensile_surface_stress_averaged_over_directions_N_per_m": 1.1, "outer_atoms_move_out_from_slab_middle_A": {"O": -0.19}, "moment_within_spheres_of_topmost_atoms_μB": {"Cu": 0.48}, "their_moment_within_spheres_in_the_crystal_μB": {"Cu": 0.5}}, "ground_state": {"method": "r²SCAN", "program": "dft", "energy_above_hull_meV_per_atom": 19, "magnetic_order": "antiferromagnetic"}, "notes_on_the_results": {"notes": ["Relaxing forms new Cu–O bonds of 1.96 Å in place of severed ones.", "It moves O atoms by up to 2.1 Å, so the values are of a face that has rearranged, and may no longer end as it was cut.", "A calculation of the band edges in HSE06 failed.", "Another cut of this face gives 1.26 J/m², as the mean of its two sides.", "The remaining notes are on the crystal's structure and ground state.", "An estimate puts this formula's other structure higher. It rests on a stored DFT result in the DFT code's r²SCAN+rVV10, shifted by a fit to the scale of the DFT code's r²SCAN. Only the shift depends on a structure that a learned potential relaxed.", "Without a U, the gap in r²SCAN of a compound with moments on an open d shell can be several times too narrow."]}, "run_times": {"this_property": ["The learned potential PET-OMat, first guess at the structure, which DFT may not use (14 atoms): 15 s on 4 vCPUs (AMD EPYC).", "The learned potential PET-OMat, screening and relaxations of candidate slabs, 3 runs (at most 96 atoms): from 48 s (1 face) to 4.5 min (14 faces) on 16 vCPUs (Intel Xeon), summing to 7.1 min.", "r²SCAN relaxation in a fixed cell, 8 runs (spin-polarised, cell with vacuum): from 42 s (28 atoms, 25 k-points, 5 steps) to 3.3 min (140 atoms, 6 k-points, 5 steps) on 16 vCPUs (AMD EPYC), summing to 13 min.", "r²SCAN single point, 16 runs (spin-polarised): from 12 s (14 atoms, 6×6×6 k-mesh) to 5.9 min (140 atoms, 12 k-points, cell with vacuum) on 16 vCPUs (AMD EPYC), summing to 22 min.", "r²SCAN single point (28 atoms, 9 k-points, spin-polarised, cell with vacuum): 28 s on 4 vCPUs (AMD EPYC).", "r²SCAN single point with band energies, 5 runs (spin-polarised): from 13 s (14 atoms, 162 k-points, bands at 1 k-point) to 6.9 min (140 atoms, 12 k-points, bands at 17 k-points, cell with vacuum) on 16 vCPUs (AMD EPYC), summing to 16 min.", "r²SCAN single point with band energies (14 atoms, 36 k-points, bands at 1 k-point, spin-polarised): 10 s on 4 vCPUs (AMD EPYC).", "HSE06 single point with band energies (14 atoms, 36 k-points, bands at 4 k-points, spin-polarised): 62 s on 16 vCPUs (AMD EPYC).", "HSE06 single point, unfinished (56 atoms, 6 k-points, spin-polarised, cell with vacuum): 5.0 h on 16 vCPUs (AMD EPYC).", "HSE06 single point, unfinished (84 atoms, 6 k-points, spin-polarised, cell with vacuum): 5.0 h on 32 vCPUs (AMD EPYC).", "HSE06 single point, 2 runs (9 k-points, spin-polarised, cell with vacuum): 25 min (28 atoms) and 59 min (42 atoms) on 16 vCPUs (AMD EPYC).", "Together these used 279 vCPU-hours.", "These runs were for 4 cuts of its faces together."]}}